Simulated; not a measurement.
{"formula": "NiTiO3", "space_group": "R-3", "property": "a magnetic insulator's quasiparticle gap, and each spin's band edges", "method": {"name": "spin-polarised G₀W₀, starting from the crystal as relaxed in r²SCAN+U (U = 2.4 eV on Ni and 1.4 eV on Ti)", "program": "VASP 6.6.1", "settings": {"start": "HSE06"}, "as_run": ["G₀W₀ from HSE06, by VASP, on its structure and magnetic order from r²SCAN+U, with the screening's full dependence on frequency and without spin–orbit coupling or phonons. The d orbitals of Ni are filled as in the ground state, but neither HSE06 nor G₀W₀ has a U.", "The shifts are those of like states in self-consistent r²SCAN+U, at the edges' k-points and others near them in energy. That run has a U of 4 eV, starts from the collinear filling of the d orbitals, and tries no other."], "by_quantity": ["band gap, least direct gap: G₀W₀ from HSE06", "band gap: G₀W₀ from HSE06 with spin–orbit coupling"], "spin_orbit_shift_from": {"band gap": "r²SCAN+U"}, "in_general": "One step of many-body perturbation theory corrects each spin's band edges, in the ground state's magnetic order. Multiplets and phonons are left out, as is spin–orbit coupling unless named. Against 15 magnets' measured, mostly optical gaps, G₀W₀ from r²SCAN missed by 0.35 eV on average. From HSE06 it was near for Mn²⁺, and otherwise 0.8–1.8 eV too wide. In one more, nearly gapless in r²SCAN, both were far too narrow. VASP calculates every self-energy. Our own scripts extrapolate its results in mesh and basis, carry the basis's effect from state to state by a fit, interpolate between k-points, and add spin–orbit shifts from r²SCAN+U, or else PBEsol+U.", "caveats": ["In tests on several magnets, a second GW code with other pseudopotentials gave gaps up to 0.6 eV wider or narrower, which the stated numerical error doesn't cover."]}, "notes": ["G₀W₀ from HSE06, by VASP, on its structure and magnetic order from r²SCAN+U, with the screening's full dependence on frequency and without spin–orbit coupling or phonons. The d orbitals of Ni are filled as in the ground state, but neither HSE06 nor G₀W₀ has a U."], "caution": "Some of these results are doubtful; see the notes after them.", "structure": {"cell": {"a": 5.042, "c": 13.797}, "sites": [["Ni", "6c", 0, 0, 0.1496], ["Ti", "6c", 0, 0, 0.356], ["O", "18f", 0.0157, 0.7015, 0.2533]], "relaxed_in": "r²SCAN+U (U = 2.4 eV on Ni and 1.4 eV on Ti)", "starting_structure": "a measured one from the Crystallography Open Database"}, "values": {"band_gap_by_G₀W₀_from_HSE06_in_eV": 4.9, "least_direct_gap_within_one_spin_by_G₀W₀_from_HSE06_in_eV": 4.94, "splitting_of_the_conduction_edge_between_the_spins_by_G₀W₀_from_HSE06_in_eV": 0, "splitting_of_the_valence_edge_between_the_spins_by_G₀W₀_from_HSE06_in_eV": 0, "edges_in_opposite_spins_by_G₀W₀_from_HSE06": false, "band_gap_of_the_HSE06_run_from_which_G₀W₀_starts_in_eV": 4.3, "margin_from_the_conduction_edge_up_to_the_lowest_empty_d_level_by_G₀W₀_from_HSE06_in_eV": 0, "band_gap_by_G₀W₀_from_HSE06_with_spin–orbit_coupling_in_eV": 4.9, "splitting_of_the_conduction_edge_between_the_spins_by_G₀W₀_from_HSE06_with_spin–orbit_coupling_in_eV": 0, "margin_from_the_conduction_edge_up_to_the_lowest_empty_d_level_by_G₀W₀_from_HSE06_with_spin–orbit_coupling_in_eV": 0}, "notes_on_the_results": {"notes": ["Band gap by G₀W₀: 4.90 eV, indirect. The least direct gap is 4.94 eV. That is in the zone of the magnetic cell, which is twice as large as the crystal's primitive cell and folds its bands. Other k-points, in another valley or along a flat band, lie so near an edge in energy that whether the gap is direct is too close to tell.", "By their charge within the atoms' spheres, the states at the top are 46% O p and 40% Ni d, and those at the bottom 63% Ti d and 11% Ni d. In these runs HSE06's own gap is 4.30 eV, and these two states lie 4.43 eV apart in it. The electrons' permittivity ε∞, in the RPA on HSE06's orbitals, is 4.5 on the finest mesh. The quasiparticles' weights Z are 0.76 at the top and 0.76 at the bottom.", "Convergence: meshes of 8 and 16 k-points, with the screening and the empty bands cut off at 100 eV, put the two edge states 4.95 eV apart. Extrapolating the mesh changes that by +0.01 eV, and extrapolating the basis by −0.06 eV. These steps are numerical, and only their sum is G₀W₀'s gap. The basis's effect was found by G₀W₀ from r²SCAN+U on a coarse mesh, in the chemical cell with parallel spins, with cutoffs of up to 400 eV, and carried to these states by a fit on their orbitals. The gap's numerical error is about ±0.17 eV, mostly from the basis.", "With spin–orbit coupling and the spins along c, the gap is 4.90 eV. The shifts are those of like states in self-consistent r²SCAN+U, at the edges' k-points and others near them in energy. That run has a U of 4 eV, starts from the collinear filling of the d orbitals, and tries no other."], "on_the_method": {"caveats": ["Its least direct gap is in the zone of its magnetic cell, which is larger than the crystal's primitive cell and folds its bands, so an indirect gap can appear direct.", "The gap's numerical error is about ±0.17 eV, mostly from the basis."], "uncertainty_of_the_calculation": {"band gap": "0.17 eV"}}}, "run_times": {"this_calculation": ["VASP, G₀W₀@HSE06 quasiparticle energies with ground states in r²SCAN+U and HSE06, 2 runs (20 atoms, 544 bands, 100 eV screening cutoff, spin-polarised): 41 min (2×2×2 k-mesh) and 77 min (16 k-points) on 32 vCPUs (AMD EPYC).", "VASP, G₀W₀@r²SCAN+U quasiparticle energies with their ground state, 2 runs (10 atoms, 4 k-points, spin-polarised): 1.9 min (272 bands, 100 eV screening cutoff) and 7.2 min (1,008 bands, 260 eV screening cutoff) on 16 vCPUs.", "VASP, G₀W₀@r²SCAN+U quasiparticle energies with their ground state (10 atoms, 4 k-points, 1,888 bands, 400 eV screening cutoff, spin-polarised): 20 min on 32 vCPUs (AMD EPYC).", "VASP, r²SCAN+U band energies with and without spin–orbit coupling, including their ground state (20 atoms, 4 k-points, spin-polarised): 19 min on 16 vCPUs (AMD EPYC).", "Together these used 81 vCPU-hours."]}}